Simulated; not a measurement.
{"formula": "Rb2TeS3", "space_group": "P2_1/c", "property": "relaxed structure and formation energy", "method": {"name": "r²SCAN+rVV10", "program": "dft"}, "notes": ["The values with spin–orbit coupling rest on a further run, with no atom moved. All the others leave it out.", "The hull is built from a list of measured and predicted phases of these elements, in the same method. Most of those were relaxed by a learned potential and then loosely by DFT, which in a few left the potential's cell as it was.", "A label such as Rb1 counts that element's sites, in the structure's order.", "The formation energy is relative to bcc Rb, trigonal Te and orthorhombic S₈.", "The gap in r²SCAN+rVV10 is typically 20 to 30% too narrow, by our tests."], "structure": {"cell": {"a": 6.601, "b": 13.652, "c": 9.289, "beta": 92.13}, "sites": [["Rb", "4e", 0.2321, 0.2584, 0.107], ["Rb", "4e", 0.2585, 0.5849, 0.1331], ["Te", "4e", 0.1993, 0.5739, 0.6745], ["S", "4e", 0.153, 0.0835, 0.8693], ["S", "4e", 0.2391, 0.0614, 0.333], ["S", "4e", 0.2637, 0.7093, 0.8286]], "relaxed_in": "r²SCAN+rVV10", "before_relaxation": {"source": "a calculated one from the Open Quantum Materials Database", "space_group": "P2_1/c", "cell": {"a": 6.763, "b": 13.802, "c": 9.803, "beta": 94.42}, "sites": [["Rb", "4e", 0.2336, 0.2444, 0.1158], ["Rb", "4e", 0.2592, 0.5847, 0.134], ["Te", "4e", 0.1869, 0.5809, 0.6949], ["S", "4e", 0.1601, 0.0881, 0.8547], ["S", "4e", 0.2366, 0.0559, 0.3418], ["S", "4e", 0.2576, 0.7152, 0.8428]]}}, "values": {"formation_energy_eV_per_atom": -0.871, "energy_above_hull_meV_per_atom": 11, "cohesive_energy_eV_per_atom": 3.1, "band_gap_eV": 2.48, "gap_is_direct": false, "least_direct_gap_eV": 2.54, "density_g_per_cm3": 3.13, "volume_Å3_per_atom": 34.86, "magnetic_order": "none", "formation_energy_with_spin_orbit_eV_per_atom": -0.866, "band_gap_with_spin_orbit_eV": 2.46, "least_direct_gap_with_spin_orbit_eV": 2.52, "dimensions_of_bonding": 3, "is_polar": false, "nearest_neighbours_Å": {"Te–S": 2.35, "Rb–S": 3.27}, "neighbours": {"Rb1": "6 S at 3.28 to 3.54 Å [RbS₆ octahedron, angles 67 to 110°]", "Rb2": "6 S at 3.27 to 3.43 Å [RbS₆ octahedron, angles 67 to 103°]", "Te": "3 S (1 at 2.35 and 2 at 2.37 Å) [TeS₃ trigonal pyramid]", "S1": "1 Te at 2.35 Å and 3 Rb (1 at 3.27, 1 at 3.28 and 1 at 3.31 Å)", "S2": "1 Te at 2.37 Å and 5 Rb at 3.33 to 3.54 Å", "S3": "1 Te at 2.37 Å and 4 Rb at 3.30 to 3.39 Å"}, "lowest_mixture_of_other_formulas": [{"formula": "Rb2TeS4", "space_group": "C2/m", "share_of_atoms": 0.583, "formation_energy_eV_per_atom": -0.755, "structure_is_by_analogy": true}, {"formula": "Rb2TeS2", "space_group": "Cmc2_1", "share_of_atoms": 0.417, "formation_energy_eV_per_atom": -0.995, "structure_is_by_analogy": true}], "energy_above_that_mixture_meV_per_atom": -16}, "notes_on_the_results": {"notes": ["DFT reaches this structure both by itself and after a learned potential has taken the relaxation's first steps. No distortion of lower symmetry was looked for, except any that an order of spins or orbitals brings, so the crystal may be unstable against one.", "The crystal lies 11 meV per atom above another structure of this formula, one built by analogy with a form of Cs₂TeS₃, in space group P2_1/c too but with its atoms arranged differently. That structure has a formation energy of −0.882 eV per atom and 32.5 Å³ per atom, and is listed with 48 atoms in its primitive cell. On its own mesh of k-points, that structure's gap is 2.7 eV in r²SCAN+rVV10.", "No moments survive from a start with parallel spins.", "The band gap is indirect, from a point near k = (0.24, 0.37, −0.28) to the zone-boundary point k = (0.5, 0, 0). The least direct gap lies at the zone-boundary point k = (0.5, 0, 0). Here k is in the reciprocal axes of the conventional cell."], "on_the_method": {"known_error": "On compounds with a large volume per atom in our tests, it missed measured formation enthalpies by 0.06 eV per atom and volumes by 1.7% on average. Its competing phases and elements may have used any of our builds. Put on one zero, their energies agreed within 0.13 meV per atom in nine of ten, but about one magnetic run in fifty ended in another state."}}, "run_times": {"relaxation_and_ground_state": ["The learned potential PET-MAD, first guess at the structure, which DFT may not use (24 atoms): 9 s on 4 vCPUs (AMD EPYC).", "r²SCAN+rVV10 single point, 3 runs (24 atoms): from 15 s to 23 s (both of those: 12 k-points, spin-polarised) on 16 vCPUs (Intel Xeon), summing to 53 s.", "r²SCAN+rVV10 single point (24 atoms, 12 k-points): 29 s on 4 vCPUs (Intel Xeon).", "r²SCAN+rVV10 relaxation, 3 runs (24 atoms): from 9 s (8 k-points, 2 steps) to 35 s (12 k-points, 8 steps) on 16 vCPUs (Intel Xeon), summing to 59 s.", "r²SCAN+rVV10 single point with band energies, 3 runs (24 atoms, 12 k-points): from 25 s (bands at 43 k-points) to 60 s (bands at 73 k-points) on 16 vCPUs (Intel Xeon), summing to 1.9 min.", "r²SCAN+rVV10+SOC single point with band energies (24 atoms, 12 k-points, bands at 14 k-points): 47 s on 16 vCPUs (Intel Xeon).", "Together these used 75 vCPU-minutes."]}}